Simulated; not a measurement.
{"material": "amorphous SiO₂/largely crystalline HfO₂ with an oxide layer of 75% V and 25% Y", "family": "dipole layers between amorphous silica and largely crystalline hafnia", "design": {"dopant": "V", "codopant": "Y", "share": 25}, "added_cations_1e14_per_cm2": {"V": 5.44, "Y": 1.81}, "method": "Learned potentials made this structure. NEP89 quenched the two films, and PET-MAD relaxed them, and then, with every mass set to 25 u, melted the middle of the stack at 5000 K, held it at 3200 K for 4.5 ps, cooled it to 1400 K in 9 ps and then to 100 K, and relaxed it. r²SCAN at 500 eV (PAW, Γ point, dipole correction) then relaxed it for up to 12 steps, towards 0.12 eV/Å. Atoms tagged 0 stayed where the potentials put them, and those tagged 2 moved as one body. The undoped stacks' and crystalline oxides' values were calculated beforehand in the DFT code, with the same PAW files. A threshold shift is the vacuum step of a blank, which is the same stack with a layer of HfO₂, less this stack's.", "check_against_measurements": "This method missed its check: for six elements, differences between mean shifts were 0.32 V off, where 0.25 was allowed and predicting no change gives 0.44. That supports a large change's direction, and not its size. The other quantities are unchecked. No measured shift was compared for V. Measured with Y alone, in other stacks: −0.14 V for 0.1 nm of its oxide, and −0.22 V for 0.7 nm (Zheng et al., IEEE Transactions on Electron Devices, 2022).", "limits": "There is no silicon channel, gate metal or fixed charge, and the layer was put at the interface by hand. The potentials have no explicit long-range electrostatics. PET-MAD's energies favour large dipoles more than r²SCAN's do, so it probably exaggerates differences between layers. The slab's free faces can set its gap. The melt's height is fixed by an assumed volume for each oxide, which the added thickness mostly repeats.", "note": "This is one small glass. Its step scatters from glass to glass by 0.6 to 1.2 V, depending on the layer, so only the mean of many is a prediction. A state's shares are as the DFT code divides it among the atoms, and another division would give other shares.", "zero_of_the_shifts": "The blank only adds HfO₂ to HfO₂, which should shift nothing, yet its vacuum step lies 0.26 ± 0.05 V from that of the stack with no layer, for an unknown cause. So the zero of these shifts is unsure by about that much, and those from the blank were mostly more negative than the measured ones.", "threshold_shift_of_all_cells_V": {"mean": -0.318, "standard_error": 0.074, "cells": 126, "mean_from_the_stack_with_no_layer": -0.05}, "r2SCAN": {"vacuum_step_hafnia_less_silica_eV": -0.384, "slab_gap_eV": 2.019, "highest_filled_state_shares": {"O": 0.94, "Si": 0.0, "Hf": 0.06, "Y": 0.0, "V": 0.0}, "lowest_empty_state_shares": {"O": 0.23, "Si": 0.01, "Hf": 0.01, "Y": 0.01, "V": 0.73}, "threshold_shift_V": -1.239, "largest_force_left_eV_per_angstrom": 0.493, "dopants": {"V": {"effective_coordination_number": 3.97, "oxygen_bond_angstrom": 1.726, "share_of_its_oxygens_on_Si": 0.12, "share_of_its_oxygens_on_Hf": 0.68}, "Y": {"effective_coordination_number": 5.05, "oxygen_bond_angstrom": 2.23, "share_of_its_oxygens_on_Si": 0.1, "share_of_its_oxygens_on_Hf": 0.7}}, "Si_O_Si_bridges": 45, "oxygens_on_one_Si": 5, "O_O_bonds": 0}, "structure_from_the_learned_potentials": {"cell_angstrom": [10.5, 10.5, 30.0], "elements": "O Si O Si O O O Si Si Si Si O O O O O O O Si O O O O O O O O Si Si O O O Si Si Si Si O O O O O Si O Si Si O O Si O O O Si Si Si O O Si O O O O O O O O O O Si Si O O Si O O O O Hf O Hf O Hf O O O O O O O Hf O O O O Hf O Hf Hf Hf Hf Hf O O O O O O O O Hf Hf O O O O O O O O Hf Hf O O Hf O Hf O O Hf O Hf O Hf O O Hf O Hf O Hf Hf O Hf O O Y V O O O O O O O Y O V O O O O O V V V O O O O O V", "tags": "11100011011101111000110011011101001011001111000111100000000100000100000112211211111112122112122122112222121111211122211212222222211211212212112211111111111111111111111111", "positions_angstrom": [[9.48, 5.297, 12.96], [3.365, 2.347, 12.164], [6.433, 2.431, 10.099], [8.991, 2.382, 6.509], [5.299, 9.043, 7.408], [9.316, 6.219, 5.423], [0.586, 3.503, 14.541], [8.641, 1.062, 12.027], [4.609, 7.704, 7.991], [1.896, 4.441, 11.248], [6.223, 2.71, 11.704], [3.08, 1.831, 10.678], [9.418, 9.768, 7.771], [10.026, 1.526, 12.827], [6.95, 5.656, 9.912], [2.578, 7.8, 10.827], [3.798, 5.548, 9.836], [3.86, 3.095, 8.297], [1.38, 1.75, 6.868], [6.755, 5.609, 5.416], [3.151, 3.991, 12.115], [4.764, 7.919, 9.551], [10.026, 8.776, 5.422], [5.055, 3.831, 6.157], [5.987, 4.271, 11.903], [8.638, 1.111, 10.345], [8.08, 2.36, 7.863], [3.946, 7.013, 10.581], [10.148, 5.185, 11.565], [0.971, 8.948, 12.498], [10.437, 7.407, 7.621], [7.547, 2.201, 12.46], [5.292, 5.45, 6.089], [2.692, 6.386, 6.44], [2.606, 0.81, 9.542], [8.342, 5.941, 9.049], [4.987, 6.653, 11.733], [9.471, 5.354, 10.107], [0.071, 2.704, 6.782], [8.96, 0.892, 5.805], [1.87, 3.997, 9.718], [0.655, 2.601, 13.248], [1.14, 5.858, 11.465], [1.288, 8.797, 10.903], [9.948, 10.167, 6.272], [8.339, 5.241, 7.608], [8.464, 3.611, 5.59], [7.503, 1.549, 9.212], [8.323, 10.151, 12.667], [1.712, 10.218, 10.296], [4.916, 2.014, 12.434], [4.161, 2.634, 6.774], [5.199, 0.071, 7.923], [8.218, 5.172, 5.989], [0.951, 0.298, 6.27], [2.693, 2.35, 6.103], [10.4, 7.28, 5.99], [2.547, 5.174, 7.533], [3.906, 0.121, 8.902], [10.46, 8.419, 10.014], [8.208, 7.57, 8.89], [5.4, 6.366, 7.456], [3.919, 6.022, 5.406], [6.625, 0.3, 8.631], [1.715, 1.569, 8.432], [0.504, 3.618, 11.812], [4.995, 1.237, 6.797], [9.597, 8.398, 8.621], [3.162, 4.442, 8.861], [3.12, 7.67, 7.334], [1.366, 6.71, 5.588], [6.339, 5.764, 11.428], [5.908, 0.852, 19.092], [1.778, 9.74, 24.59], [1.779, 6.242, 24.594], [7.122, 5.087, 14.882], [4.184, 4.357, 20.391], [1.776, 2.74, 24.59], [7.951, 4.744, 16.791], [8.039, 7.618, 14.533], [4.402, 1.181, 20.414], [0.868, 3.81, 18.637], [2.808, 0.591, 19.359], [5.212, 6.253, 20.986], [4.392, 2.876, 18.739], [4.183, 4.492, 22.581], [2.431, 7.129, 13.997], [9.432, 4.498, 22.579], [2.929, 7.991, 24.166], [0.01, 8.15, 18.698], [0.212, 0.663, 18.717], [9.436, 7.99, 22.581], [8.588, 8.75, 16.813], [2.925, 0.99, 24.163], [6.704, 0.993, 22.777], [0.583, 4.281, 16.475], [0.343, 9.74, 23.061], [5.594, 6.242, 23.065], [4.312, 8.011, 20.52], [9.449, 0.822, 20.327], [9.429, 0.997, 22.578], [1.458, 4.492, 22.776], [9.469, 9.744, 24.529], [9.467, 2.745, 24.53], [0.019, 6.216, 20.887], [9.471, 6.242, 24.536], [5.698, 7.952, 19.004], [5.252, 9.744, 16.602], [2.441, 2.45, 18.39], [10.0, 7.319, 16.889], [6.708, 4.493, 22.775], [2.807, 2.898, 20.52], [10.24, 2.653, 20.841], [3.179, 5.7, 19.194], [4.179, 0.992, 22.58], [7.03, 6.242, 24.593], [4.22, 9.743, 24.538], [7.212, 6.453, 17.616], [9.944, 4.476, 19.916], [8.174, 0.992, 24.162], [4.224, 6.41, 16.751], [4.22, 6.24, 24.534], [8.179, 7.991, 24.164], [1.463, 7.991, 22.774], [2.925, 4.49, 24.164], [7.027, 2.744, 24.591], [6.71, 7.99, 22.776], [5.59, 2.743, 23.064], [7.029, 9.741, 24.591], [6.551, 2.781, 18.774], [0.208, 9.734, 20.901], [5.591, 9.741, 23.065], [8.156, 3.956, 19.259], [0.945, 2.078, 16.833], [0.34, 2.742, 23.061], [8.257, 9.587, 20.04], [8.177, 4.492, 24.164], [1.454, 0.991, 22.774], [1.523, 9.534, 19.035], [0.342, 6.243, 23.065], [5.58, 2.818, 20.96], [9.476, 7.97, 20.47], [4.185, 7.998, 22.583], [4.217, 2.742, 24.533], [8.971, 9.538, 14.617], [2.988, 5.706, 17.438], [8.391, 1.414, 18.574], [9.678, 5.572, 17.963], [3.355, 1.147, 16.798], [9.313, 3.23, 16.768], [2.47, 8.299, 20.179], [6.681, 3.258, 16.93], [0.347, 8.443, 15.215], [6.994, 9.683, 18.137], [7.908, 6.688, 20.18], [6.557, 6.398, 19.171], [5.078, 9.783, 20.984], [2.701, 4.042, 16.858], [2.132, 1.881, 13.109], [5.795, 4.836, 19.09], [9.487, 5.692, 15.556], [3.626, 10.08, 16.357], [1.743, 8.536, 14.102], [9.816, 1.598, 17.26], [2.585, 9.128, 17.383], [1.408, 6.26, 16.783], [2.919, 9.704, 14.703], [7.386, 6.422, 12.43], [9.268, 0.709, 15.997], [8.153, 6.066, 14.004]]}, "structure_after_r2SCAN": {"cell_angstrom": [10.5, 10.5, 30.0], "elements": "O Si O Si O O O Si Si Si Si O O O O O O O Si O O O O O O O O Si Si O O O Si Si Si Si O O O O O Si O Si Si O O Si O O O Si Si Si O O Si O O O O O O O O O O Si Si O O Si O O O O Hf O Hf O Hf O O O O O O O Hf O O O O Hf O Hf Hf Hf Hf Hf O O O O O O O O Hf Hf O O O O O O O O Hf Hf O O Hf O Hf O O Hf O Hf O Hf O O Hf O Hf O Hf Hf O Hf O O Y V O O O O O O O Y O V O O O O O V V V O O O O O V", "tags": "11100011011101111000110011011101001011001111000111100000000100000100000112211211111112122112122122112222121111211122211212222222211211212212112211111111111111111111111111", "positions_angstrom": [[8.972, 4.65, 12.734], [3.31, 2.333, 12.135], [6.416, 2.454, 10.067], [8.991, 2.382, 6.509], [5.299, 9.043, 7.408], [9.316, 6.219, 5.423], [0.412, 3.291, 14.359], [8.547, 0.927, 11.926], [4.609, 7.704, 7.991], [1.744, 4.405, 11.305], [6.21, 2.712, 11.68], [3.019, 1.859, 10.632], [9.418, 9.768, 7.771], [9.971, 1.264, 12.687], [6.939, 5.682, 9.893], [2.485, 7.556, 10.796], [3.949, 5.488, 9.774], [3.86, 3.095, 8.297], [1.38, 1.75, 6.868], [6.755, 5.609, 5.416], [3.022, 3.969, 12.144], [4.688, 7.936, 9.556], [10.026, 8.776, 5.422], [5.055, 3.831, 6.157], [6.062, 4.283, 11.906], [8.621, 1.091, 10.272], [8.08, 2.36, 7.863], [3.946, 6.932, 10.553], [9.925, 4.89, 11.541], [0.865, 8.819, 12.41], [10.437, 7.407, 7.621], [7.489, 2.077, 12.412], [5.292, 5.45, 6.089], [2.692, 6.386, 6.44], [2.595, 0.778, 9.538], [8.342, 5.941, 9.049], [4.989, 6.639, 11.722], [9.443, 5.243, 10.04], [0.071, 2.704, 6.782], [8.96, 0.892, 5.805], [1.847, 4.154, 9.74], [0.564, 2.366, 13.104], [0.842, 5.695, 11.702], [1.298, 8.687, 10.859], [9.948, 10.167, 6.272], [8.339, 5.241, 7.608], [8.464, 3.611, 5.59], [7.48, 1.564, 9.188], [8.112, 10.001, 12.456], [1.81, 10.098, 10.284], [4.872, 2.049, 12.374], [4.161, 2.634, 6.774], [5.199, 0.071, 7.923], [8.218, 5.172, 5.989], [0.951, 0.298, 6.27], [2.693, 2.35, 6.103], [10.4, 7.28, 5.99], [2.547, 5.174, 7.533], [3.906, 0.121, 8.902], [10.459, 8.398, 9.984], [8.208, 7.57, 8.89], [5.4, 6.366, 7.456], [3.919, 6.022, 5.406], [6.625, 0.3, 8.631], [1.715, 1.569, 8.432], [0.418, 3.387, 11.66], [4.995, 1.237, 6.797], [9.597, 8.398, 8.621], [3.162, 4.442, 8.861], [3.12, 7.67, 7.334], [1.366, 6.71, 5.588], [6.368, 5.788, 11.417], [5.459, 0.58, 18.846], [1.3, 9.459, 24.296], [1.301, 5.961, 24.3], [6.792, 4.784, 14.64], [3.752, 4.107, 20.113], [1.299, 2.458, 24.296], [7.538, 4.394, 16.604], [7.974, 7.209, 14.732], [3.951, 0.87, 20.15], [0.404, 3.56, 18.381], [2.323, 0.362, 19.125], [4.798, 5.97, 20.695], [3.964, 2.615, 18.488], [3.706, 4.211, 22.287], [2.104, 6.907, 13.947], [8.955, 4.216, 22.285], [2.451, 7.709, 23.872], [-0.403, 7.868, 18.384], [-0.261, 0.345, 18.43], [8.959, 7.708, 22.287], [8.206, 8.664, 16.702], [2.448, 0.709, 23.869], [6.226, 0.711, 22.483], [0.209, 4.036, 16.272], [-0.135, 9.459, 22.767], [5.116, 5.96, 22.771], [3.833, 7.692, 20.226], [8.991, 0.533, 20.04], [8.952, 0.715, 22.284], [0.98, 4.211, 22.482], [8.992, 9.463, 24.235], [8.99, 2.463, 24.236], [-0.428, 5.945, 20.588], [8.993, 5.96, 24.242], [5.242, 7.673, 18.706], [4.951, 9.541, 16.328], [2.02, 2.222, 18.154], [9.475, 7.085, 16.595], [6.23, 4.212, 22.481], [2.309, 2.731, 20.205], [9.738, 2.386, 20.537], [2.815, 5.576, 18.939], [3.702, 0.71, 22.286], [6.552, 5.96, 24.299], [3.742, 9.462, 24.244], [6.795, 6.196, 17.283], [9.474, 4.214, 19.64], [7.697, 0.711, 23.868], [3.786, 6.209, 16.436], [3.742, 5.958, 24.24], [7.702, 7.71, 23.871], [0.985, 7.71, 22.48], [2.448, 4.208, 23.87], [6.549, 2.462, 24.298], [6.232, 7.709, 22.482], [5.112, 2.462, 22.77], [6.551, 9.459, 24.297], [6.091, 2.493, 18.509], [-0.233, 9.458, 20.603], [5.113, 9.459, 22.771], [7.71, 3.708, 18.867], [0.562, 1.787, 16.608], [-0.137, 2.461, 22.767], [7.81, 9.313, 19.82], [7.7, 4.211, 23.87], [0.977, 0.71, 22.48], [1.091, 9.257, 18.765], [-0.135, 5.962, 22.771], [5.119, 2.545, 20.671], [9.054, 7.697, 20.178], [3.707, 7.716, 22.289], [3.739, 2.46, 24.239], [8.499, 9.275, 14.44], [2.564, 5.535, 17.186], [7.95, 1.135, 18.281], [9.227, 5.33, 17.685], [3.008, 0.917, 16.593], [8.934, 2.949, 16.494], [1.994, 8.067, 19.96], [6.231, 2.947, 16.658], [-0.037, 8.264, 15.046], [6.57, 9.433, 17.93], [7.473, 6.43, 19.841], [6.112, 6.143, 18.839], [4.604, 9.474, 20.678], [2.312, 3.847, 16.682], [2.087, 1.748, 13.022], [5.363, 4.574, 18.779], [9.234, 5.271, 15.275], [3.31, 9.853, 16.179], [1.435, 8.327, 14.038], [9.421, 1.316, 16.994], [2.308, 8.865, 17.202], [0.967, 6.051, 16.564], [2.638, 9.497, 14.536], [7.437, 6.54, 12.359], [8.915, 0.501, 15.665], [7.963, 5.706, 13.916]]}, "run_times": ["melt and quench of 2 cells with the learned potential PET-MAD, 64 runs (170 atoms): 2,615 to 6,395 s each on 4 vCPUs (AMD EPYC, Intel Xeon).", "r²SCAN relaxation, 128 runs (170 atoms): 99 to 728 s each on 16 vCPUs (AMD EPYC, Intel Xeon).", "HSE06 single point, 4 runs (170 atoms): 606 to 1,028 s each on 16 vCPUs (AMD EPYC, Intel Xeon)."]}